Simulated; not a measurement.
{"formula": "Sc3Ru2PdGa3", "space_group": "P-62m", "property": "relaxed structure and formation energy", "method": {"name": "r²SCAN", "program": "dft", "known_error": "On alloys and other crystals with few anions or none in our tests, it missed measured formation enthalpies by 0.05 eV per atom and volumes by 1.5% on average. Its competing phases and elements may have used any of our builds. Put on one zero, their energies agreed within 0.13 meV per atom in nine of ten, but about one magnetic run in fifty ended in another state."}, "notes": ["The hull is built from a list of measured and predicted phases of these elements, in the same method. Most of those were relaxed by a learned potential and then loosely by DFT, which in a few left the potential's cell as it was.", "In our tests the cohesive energies of 22 transition metals missed by 0.4 eV per atom on average, and a compound carries its elements' errors in proportion.", "The states at the Fermi level are averaged over about 0.1 eV.", "The formation energy is relative to hcp Sc (ferromagnetic in r²SCAN, unlike the real metal; the moments lower that metal by about 40 meV per Sc atom), hcp Ru, fcc Pd (ferromagnetic in r²SCAN, unlike the real metal; the moments lower that metal by about 10 meV per Pd atom) and α-Ga.", "Our list of phases has no other structure of this formula, so none was compared."], "structure": {"cell": {"a": 7.191, "c": 3.368}, "sites": [["Sc", "3f", 0.3965, 0, 0], ["Ru", "2d", "1/3", "2/3", 0.5], ["Pd", "1a", 0, 0, 0], ["Ga", "3g", 0.7222, 0, 0.5]], "relaxed_in": "r²SCAN", "before_relaxation": {"source": "a calculated one from the Open Quantum Materials Database", "space_group": "P-62m", "cell": {"a": 7.243, "c": 3.379}, "sites": [["Sc", "3f", 0.3963, 0, 0], ["Ru", "2d", "1/3", "2/3", 0.5], ["Pd", "1a", 0, 0, 0], ["Ga", "3g", 0.7209, 0, 0.5]]}}, "values": {"formation_energy_eV_per_atom": -0.682, "energy_above_hull_meV_per_atom": 58, "cohesive_energy_eV_per_atom": 4.83, "band_gap_eV": 0.0, "states_at_fermi_level_per_eV_per_atom": 0.64, "unenhanced_sommerfeld_coefficient_mJ_per_K2_per_mol_of_atoms": 1.5, "density_g_per_cm3": 7.19, "volume_Å3_per_atom": 16.76, "magnetic_order": "none", "dimensions_of_bonding": 3, "is_polar": false, "nearest_neighbours_Å": {"Pd–Ga": 2.61, "Ru–Ga": 2.62, "Sc–Ru": 2.77}, "neighbours": {"Sc": "4 Ru at 2.77 Å, 1 Pd at 2.85 Å, 6 Ga (2 at 2.88 and 4 at 3.04 Å) and 2 Sc at 3.37 Å", "Ru": "3 Ga at 2.62 Å and 6 Sc at 2.77 Å", "Pd": "6 Ga at 2.61 Å and 3 Sc at 2.85 Å", "Ga": "2 Pd at 2.61 Å, 2 Ru at 2.62 Å and 6 Sc (2 at 2.88 and 4 at 3.04 Å)"}, "shortest_distances_of_other_pairs_Å": {"Ru–Ru": 3.37, "Pd–Pd": 3.37, "Ga–Ga": 3.37}, "lowest_mixture_of_other_formulas": [{"formula": "ScRuGa", "space_group": "P-62m", "share_of_atoms": 0.667, "formation_energy_eV_per_atom": -0.665, "structure_is_by_analogy": true}, {"formula": "ScPdGa", "space_group": "Pnma", "share_of_atoms": 0.333, "formation_energy_eV_per_atom": -0.892, "structure_is_from": "the Materials Project"}], "energy_above_that_mixture_meV_per_atom": 58}, "notes_on_the_results": {"notes": ["DFT reaches this structure both by itself and after a learned potential has taken the relaxation's first steps. No distortion of lower symmetry was looked for, except any that an order of spins or orbitals brings, so the crystal may be unstable against one.", "No lower state came from starting with parallel or opposed spins."]}, "run_times": {"relaxation_and_ground_state": ["The learned potential PET-MAD, first guess at the structure, which DFT may not use (9 atoms): 17 s on 4 vCPUs (AMD EPYC).", "r²SCAN single point, 12 runs: from 9 s (9 atoms, 300 k-points, light settings) to 36 s (18 atoms, 150 k-points, spin-polarised, light settings) on 4 vCPUs (AMD EPYC), summing to 3.8 min.", "r²SCAN single point (18 atoms, 198 k-points, spin-polarised, light settings): 29 s on 16 vCPUs (AMD EPYC).", "r²SCAN relaxation, 3 runs (9 atoms): from 13 s (128 k-points, 4 steps) to 35 s (360 k-points, 9 steps) on 4 vCPUs (AMD EPYC), summing to 77 s.", "r²SCAN relaxation (9 atoms, 735 k-points, 6 steps): 13 s on 16 vCPUs (AMD EPYC).", "r²SCAN single point with band energies (9 atoms, 432 k-points, bands at 144 k-points): 13 s on 16 vCPUs (AMD EPYC).", "Together these used 36 vCPU-minutes."]}}